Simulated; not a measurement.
{"formula": "CaSnF4", "space_group": "P4/mmm", "property": "effective masses", "method": {"name": "r²SCAN without spin–orbit coupling or phonons, as the bare bands' conductivity masses, averaged over each edge's carriers at 300 K", "program": "The DFT code and BoltzTraP2 26.3.1", "known_error": "We have no test on bands as narrow as its holes', whose masses depend strongly on the functional, and whose real carriers often hop as small polarons, while in our tests the electrons' masses of 12 semiconductors were 8% off HSE06's."}, "notes": ["A carrier's mass is the harmonic mean over directions.", "The distance to the next band is the least at one k-point, among the states within 0.1 eV of the edge.", "Spin–orbit coupling on its heavy atoms can change the masses markedly.", "The remaining notes are on the crystal's structure and ground state.", "The gap of a halide in r²SCAN is typically 25 to 35% too narrow, by our tests."], "values": {"electron_mass_mₑ": 0.59, "electron_masses_by_direction_mₑ": {"in the ab plane": 0.6, "along c": 0.58}, "electron_density_of_states_mass_mₑ": 0.66, "effective_density_of_conduction_states_at_300_K_per_cm3": 1.4e+19, "conduction_bottom_at": "Z", "distance_to_the_next_conduction_band_eV": 2.46, "hole_mass_mₑ": 3.2, "hole_masses_by_direction_mₑ": {"in the ab plane": 6.2, "along c": 1.6}, "hole_density_of_states_mass_mₑ": 4.3, "effective_density_of_valence_states_at_300_K_per_cm3": 2.3e+20, "valence_top_at": "A", "distance_to_the_next_valence_band_eV": 2.88}, "structure": {"cell": {"a": 3.957, "c": 5.707}, "sites": [["Ca", "1a", 0, 0, 0], ["Sn", "1d", 0.5, 0.5, 0.5], ["F", "4i", 0, 0.5, 0.2344]], "relaxed_in": "r²SCAN", "starting_structure": "a calculated one from the Materials Project"}, "ground_state": {"method": "r²SCAN", "program": "dft", "energy_above_hull_meV_per_atom": 88, "magnetic_order": "none"}, "run_times": {"this_property": ["r²SCAN single point with band energies, 6 runs (6 atoms, 96 k-points): from 7 s (bands at 72 k-points) to 9 s (bands at 320 k-points) on 4 vCPUs (AMD EPYC), summing to 47 s.", "BoltzTraP2, band interpolation and Boltzmann transport (6 atoms, 2 bands, 442 irreducible k-points): 15 s on 4 vCPUs (AMD EPYC).", "Together these used 4.1 vCPU-minutes."]}}